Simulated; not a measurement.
{"formula": "K2CaZn2Se4", "space_group": "C2/m", "property": "orbital make-up of the electronic states", "method": {"name": "r²SCAN+rVV10, with Löwdin's projections of the states", "program": "our DFT code", "known_error": "In our tests on 61 crystals, our DFT code and VASP agreed within 0.05 eV on a centre and 1 point on a share nine times in ten, but another choice of orbitals often changes a share by 10 to 60% of itself, and typically moves a centre by 0.1 eV, or by 0.3 for an early metal's d and 0.7 for a metal's p."}, "notes": ["Our DFT code projects the states on free atoms' orbitals, made orthogonal by Löwdin's method, and our own script averages over energy, so counts and shares are approximate.", "A shell's centre is the mean energy of the middle 80% of its filled states, over all its element's atoms, and its marks are the means around their 10% and 90% points. Its count includes its share of the bonds, so a formally empty shell has one too.", "In our tests against measurement (in arXiv:1505.05245 and arXiv:2007.11150), r²SCAN put the d states of Zn and Cd 1.6 to 3.2 eV too high.", "Energies are from the valence-band top, and states are counted down to −17 eV. A shell may have gaps between its marks, so its centre is a mean and needn't be a level. Weight in a distant band can pull a mark far out, and the centre too.", "The shares of the highest filled and the lowest empty state are means over any states that are degenerate with them. Those within 0.3 eV can differ, since a flatter band nearby can outweigh that state.", "The empty d shell of Ca is projected on for the shares, and not for the counts.", "The d shell of Ca is wide enough to take in part of the neighbours' states, so its weight in the filled states can be too high.", "These states are calculated without spin–orbit coupling, which would split Se 4p.", "The remaining notes are on the crystal's structure and ground state.", "The gap in r²SCAN+rVV10 is typically 20 to 30% too narrow, by our tests."], "caution": "Some of these results are doubtful; see the notes after them.", "values": {"filled_shells": {"K 3p": {"electrons_per_atom": 6.0, "centre_eV": -13.62, "lower_mark_eV": -13.8, "upper_mark_eV": -13.4}, "Zn 3d": {"electrons_per_atom": 10.0, "centre_eV": -6.58, "lower_mark_eV": -6.8, "upper_mark_eV": -6.3}, "Se 4p": {"electrons_per_atom": 5.3, "centre_eV": -1.86, "lower_mark_eV": -4.2, "upper_mark_eV": -0.6}}, "shares_within_0.3_eV_of_the_valence_band_top_percent": {"Se 4p": 95, "Zn 3d": 1, "Ca 3d": 1, "the rest": 3}, "shares_within_0.3_eV_of_the_conduction_band_bottom_percent": {"Se 4p": 13, "Ca 3d": 3, "the rest": 83}, "shares_of_the_highest_filled_state_percent": {"Se 4p": 97, "Zn 3d": 1, "the rest": 1}, "shares_of_the_lowest_empty_state_percent": {"Se 4p": 9, "Ca 3d": 3, "the rest": 88}}, "structure": {"cell": {"a": 15.613, "b": 4.091, "c": 7.838, "beta": 109.88}, "sites": [["K", "4i", 0.1246, 0, 0.5461], ["Ca", "2a", 0, 0, 0], ["Zn", "4i", 0.3283, 0, 0.0226], ["Se", "4i", 0.2082, 0, 0.1784], ["Se", "4i", 0.4775, 0, 0.243]], "relaxed_in": "r²SCAN+rVV10", "starting_structure": "a calculated one from the Alexandria database"}, "ground_state": {"method": "r²SCAN+rVV10", "program": "our DFT code", "energy_above_hull_meV_per_atom": 4, "magnetic_order": "none"}, "notes_on_the_results": {"notes": ["The highest energy at which K 3p holds most of the states is −13.50 eV, and the next band begins 0.35 eV above that.", "The rest of the states lies in shells that aren't named, such as most elements' outer s, or in no orbital, as between the atoms. At the conduction-band bottom it is so large that the named shells are a poor description. Most metals' empty p shells aren't projected on, so their neighbours' counts and shares take in part of that weight."]}, "run_times": {"this_property": ["Our DFT code, r²SCAN+rVV10 single point with density of states, 2 runs (9 atoms, 196 k-points, 1,568-point k-mesh for the density of states): 26 to 43 s each on 16 vCPUs (AMD EPYC).", "Of these, the runs added for the analysis of the shells (methods run: r²SCAN+rVV10) used 11 vCPU-minutes.", "Of these, the runs added for the analysis of the band edges (methods run: r²SCAN+rVV10) used 6.9 vCPU-minutes.", "A calculation may also rest on runs that weren't added for it."]}}